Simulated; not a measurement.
{"material": "amorphous Si₈₀La₂₀ oxynitride with 53% N", "family": "silicate glasses and oxynitrides", "design": {"base": "Si", "second": "La", "second_percent": 20, "third": null, "third_percent": 0, "fourth": null, "fourth_percent": 0, "nitrogen": 53}, "nominal_atomic_percent": {"La": 7.99, "N": 31.82, "O": 28.21, "Si": 31.97}, "method": "One cell of this glass, which learned potentials quenched from the melt and DFT then relaxed. One cell's values scatter about the glass's. Springs kept the hot anions from pairing. So fast a quench leaves more disorder than a real glass has, and the composition may really crystallise or unmix. VASP then calculated the cells in r²SCAN+rVV10 at one k-point, without spin. A cell counts as relaxed if no force is over 0.15 eV/Å. A learned potential proposes how the ions follow a strain or a field, and directions in which it slides are pinned. That can leave one cell's modulus a fifth too high. The moduli are Voigt's averages, an upper bound. Neighbours are counted within 1.32 times the cation's usual distance to its three nearest anions, and their means are over the cations. The mean bond length averages each kind of bond's median. The formation energy is from the elements' crystals and molecules, whose runs had their own cutoff and k-meshes, with no correction. The electrons' responses are plain r²SCAN's. The spectrum is of independent electrons on a finer mesh, with the empty bands raised by HSE06's shift. Tauc's line is fitted where α is 30,000 to 200,000 per cm, and no gap is given where it ends well below the cells' lowest transitions. The index is at 633 nm, from ε∞ in a finite field, with that spectrum's dispersion.", "check_against_measurements": {"summary": "Against measurements on dense films and bulk glasses of oxides and oxynitrides, this method's mean error, and its root-mean-square error in a change, were: density 1% low and 5% (45 cases); Young's modulus 18% low and 21% (29 cases); index 1% high and 3% (34 cases); dielectric constant κ 3% low and 37% (76 cases); Tauc gap 13% low and 23% (31 cases, and 1 with no value). Over amorphous materials of all sorts, they were 1% high and 2% for 50 bond lengths, and 1% high and 13% for 53 coordination numbers. No formation energy or thermal conductivity was compared.", "properties": {"density": {"bar": "met", "least_change_taken_as_resolved": "12%"}, "Young's modulus": {"bar": "missed, with an error in a change of 21% (23% among films), against a bar of 11% and 64% for predicting no change", "least_change_taken_as_resolved": "26%"}, "refractive index": {"bar": "missed, with an error in a change of 4.1% among films, against a bar of 3.5% and 19% for predicting no change", "least_change_taken_as_resolved": "7%"}, "dielectric constant κ": {"bar": "missed, with an error in a change of 37% (45% among films), against a bar of 15% and 90% for predicting no change", "least_change_taken_as_resolved": "45%"}, "Tauc gap": {"bar": "missed, with an error in a change of 23%, against a bar of 9% and 39% for predicting no change", "least_change_taken_as_resolved": "26%"}, "mean bond length": {"bar": "missed, with an error in a change of 2.7% among films, against a bar of 2% and 22% for predicting no change", "least_change_taken_as_resolved": "4%"}, "mean coordination number": {"bar": "missed, with an error in a change of 13% (15% among films), against a bar of 10% and 69% for predicting no change", "least_change_taken_as_resolved": "17%"}}}, "atoms_in_the_cell": {"La": 8, "N": 32, "O": 30, "Si": 33}, "density_g_per_cm3": 3.528, "youngs_modulus_gpa": 126.216, "mean_coordination": 4.512, "mean_bond_length_angstrom": 1.938, "formation_energy_ev_per_atom": -2.106, "static_dielectric_constant": 9.483, "refractive_index": 1.851, "tauc_gap_ev": 4.86, "bulk_modulus_gpa": 92.68, "shear_modulus_gpa": 49.573, "electronic_dielectric_constant": 3.345, "hse06_gap_between_levels_at_gamma_ev": 4.391, "failures": [], "structure_from_the_learned_potential": {"cubic_cell_side_angstrom": 11.175, "positions_angstrom": {"La": [[4.594, 2.042, 7.438], [1.437, 4.729, 7.872], [1.901, 10.097, 0.613], [7.507, 2.026, 9.524], [4.646, 7.572, 9.802], [6.999, 5.855, 6.369], [5.712, 3.83, 3.097], [2.503, 5.885, 1.36]], "N": [[9.424, 5.323, 2.905], [9.278, 10.15, 4.991], [9.08, 7.644, 10.133], [4.312, 7.641, 6.109], [3.614, 10.082, 9.95], [5.826, 10.929, 0.511], [11.042, 6.487, 0.956], [5.016, 10.683, 5.003], [7.089, 9.985, 3.132], [5.615, 1.478, 2.799], [0.007, 11.02, 7.156], [11.134, 6.626, 9.172], [10.587, 3.437, 4.315], [3.179, 3.451, 1.299], [0.097, 0.885, 4.786], [10.421, 3.014, 1.651], [1.456, 1.257, 0.179], [2.596, 0.914, 5.789], [9.412, 1.679, 6.243], [9.683, 8.66, 7.395], [1.026, 9.379, 9.067], [3.056, 9.776, 7.102], [1.035, 8.441, 2.598], [2.489, 7.175, 8.162], [1.637, 1.86, 2.997], [4.183, 5.02, 10.43], [2.383, 10.176, 4.183], [8.81, 7.17, 5.049], [7.892, 3.867, 5.146], [0.806, 2.698, 6.77], [7.349, 0.961, 4.77], [2.104, 0.831, 8.537]], "O": [[4.87, 6.138, 1.879], [9.696, 10.273, 9.551], [8.728, 6.078, 7.834], [2.168, 7.606, 10.785], [8.102, 3.052, 2.722], [6.971, 2.221, 7.164], [3.761, 4.241, 7.741], [5.073, 2.372, 5.122], [9.155, 0.652, 2.665], [7.254, 6.557, 2.843], [5.702, 0.618, 9.085], [6.065, 8.375, 1.202], [5.482, 2.532, 0.409], [9.614, 4.884, 11.106], [10.709, 9.135, 0.544], [6.123, 9.207, 9.629], [1.185, 3.33, 9.527], [1.604, 8.032, 5.591], [3.562, 0.708, 1.415], [5.907, 3.544, 9.008], [3.03, 7.259, 3.657], [0.838, 4.597, 2.385], [3.55, 2.368, 9.96], [8.222, 9.785, 0.585], [8.365, 1.726, 0.357], [7.083, 8.953, 5.769], [5.067, 5.551, 4.575], [9.434, 8.019, 2.521], [5.41, 8.075, 3.754], [5.627, 6.078, 8.347]], "Si": [[1.93, 1.954, 9.896], [10.828, 2.41, 5.601], [1.886, 8.499, 4.018], [8.998, 3.954, 3.855], [7.857, 2.236, 5.828], [2.416, 1.93, 1.445], [1.671, 0.651, 4.274], [4.137, 3.441, 11.069], [6.825, 9.839, 1.38], [8.802, 6.82, 3.421], [10.389, 4.844, 1.518], [3.382, 10.56, 5.596], [9.338, 9.223, 10.763], [10.867, 7.994, 1.772], [2.844, 8.058, 6.767], [5.676, 1.051, 4.39], [2.528, 10.321, 8.658], [1.323, 1.097, 7.036], [8.793, 8.682, 5.784], [5.168, 1.111, 1.288], [6.131, 9.441, 4.528], [10.698, 9.862, 8.273], [10.181, 6.365, 10.657], [8.289, 11.063, 3.818], [4.325, 6.966, 4.644], [1.388, 7.679, 9.329], [5.914, 7.236, 2.326], [0.381, 3.083, 2.921], [9.549, 7.28, 8.45], [4.851, 4.756, 8.867], [5.304, 10.532, 10.019], [10.167, 0.149, 5.82], [9.017, 2.041, 1.754]]}}, "structure_relaxed_by_dft": {"cubic_cell_side_angstrom": 11.177, "positions_angstrom": {"La": [[4.585, 2.042, 7.438], [1.411, 4.742, 7.856], [1.879, 10.108, 0.599], [7.502, 2.05, 9.528], [4.651, 7.584, 9.818], [7.007, 5.838, 6.387], [5.708, 3.826, 3.093], [2.506, 5.888, 1.353]], "N": [[9.429, 5.324, 2.918], [9.283, 10.147, 4.994], [9.09, 7.639, 10.142], [4.3, 7.713, 6.066], [3.618, 10.072, 9.957], [5.821, 10.932, 0.512], [11.048, 6.5, 0.974], [5.022, 10.681, 5.008], [7.084, 9.985, 3.133], [5.606, 1.49, 2.798], [11.177, 11.019, 7.175], [11.149, 6.624, 9.189], [10.597, 3.431, 4.31], [3.19, 3.46, 1.305], [0.129, 0.87, 4.803], [10.413, 3.005, 1.654], [1.456, 1.271, 0.181], [2.61, 0.913, 5.806], [9.423, 1.672, 6.211], [9.693, 8.645, 7.407], [1.03, 9.378, 9.09], [3.032, 9.775, 7.111], [1.058, 8.49, 2.577], [2.488, 7.172, 8.15], [1.65, 1.864, 3.0], [4.185, 5.035, 10.422], [2.402, 10.18, 4.191], [8.806, 7.158, 5.07], [7.893, 3.86, 5.15], [0.811, 2.697, 6.769], [7.344, 0.958, 4.764], [2.103, 0.833, 8.549]], "O": [[4.873, 6.134, 1.891], [9.689, 10.269, 9.556], [8.736, 6.051, 7.864], [2.182, 7.59, 10.786], [8.102, 3.05, 2.718], [6.973, 2.191, 7.164], [3.727, 4.247, 7.73], [5.083, 2.374, 5.127], [9.169, 0.647, 2.674], [7.271, 6.573, 2.832], [5.685, 0.635, 9.096], [6.039, 8.38, 1.197], [5.486, 2.543, 0.4], [9.632, 4.891, 11.118], [10.705, 9.135, 0.546], [6.129, 9.218, 9.622], [1.169, 3.342, 9.522], [1.595, 8.018, 5.569], [3.563, 0.712, 1.404], [5.899, 3.569, 8.958], [3.034, 7.256, 3.63], [0.835, 4.588, 2.362], [3.541, 2.394, 9.958], [8.219, 9.771, 0.596], [8.339, 1.692, 0.365], [7.092, 8.949, 5.778], [5.06, 5.549, 4.593], [9.467, 8.025, 2.562], [5.419, 8.067, 3.749], [5.587, 6.099, 8.315]], "Si": [[1.923, 1.964, 9.895], [10.844, 2.404, 5.589], [1.903, 8.513, 4.004], [9.0, 3.953, 3.858], [7.859, 2.225, 5.824], [2.42, 1.94, 1.44], [1.702, 0.655, 4.285], [4.14, 3.461, 11.07], [6.819, 9.845, 1.383], [8.813, 6.815, 3.437], [10.393, 4.846, 1.528], [3.393, 10.552, 5.613], [9.33, 9.217, 10.768], [10.884, 8.009, 1.784], [2.832, 8.064, 6.759], [5.673, 1.046, 4.388], [2.528, 10.32, 8.668], [1.321, 1.093, 7.045], [8.804, 8.678, 5.793], [5.173, 1.119, 1.283], [6.134, 9.437, 4.54], [10.703, 9.855, 8.286], [10.197, 6.373, 10.674], [8.288, 11.062, 3.822], [4.324, 6.974, 4.633], [1.397, 7.676, 9.327], [5.923, 7.236, 2.324], [0.378, 3.07, 2.912], [9.559, 7.266, 8.46], [4.822, 4.768, 8.854], [5.302, 10.541, 10.025], [10.181, 0.139, 5.822], [9.013, 2.03, 1.751]]}}, "run_times": ["melt and quench on the learned potential PET-MAD-S 1.6 (with VASP's single points, to correct its pressure), 6 runs (100 to 103 atoms): 5,993 to 6,325 s each on 4 vCPUs (AMD EPYC).", "r²SCAN+rVV10 relaxation in VASP, 6 runs (100 to 103 atoms): 364 to 2,814 s each on 16 vCPUs (AMD EPYC).", "r²SCAN response to a field in VASP, 4 runs (100 to 103 atoms): 967 to 2,164 s each on 16 vCPUs (AMD EPYC, Intel Xeon).", "r²SCAN+rVV10 force constants in VASP, 4 runs (100 to 103 atoms): 738 to 832 s each on 16 vCPUs (AMD EPYC).", "r²SCAN+rVV10 elastic constants in VASP, 6 runs (100 to 103 atoms): 873 to 1,405 s each on 16 vCPUs (AMD EPYC).", "HSE06 levels in VASP, 4 runs (100 to 103 atoms): 152 to 293 s each on 16 vCPUs (AMD EPYC).", "r²SCAN optical spectrum in VASP, 4 runs (100 to 103 atoms): 638 to 772 s each on 16 vCPUs (AMD EPYC)."]}